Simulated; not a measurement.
{"formula": "PbAc2CoO6", "space_group": "P2_1/c", "property": "refractive index and optical absorption", "method": {"name": "r²SCAN+U by independent particles, moved to HSE06's gap, without excitons, local fields, phonons or spin–orbit coupling", "program": "dft", "known_error": "We have no test on magnets, and in our tests on 54 other crystals with direct gaps over 1.2 eV, it missed the refractive index measured below the gap by 3% on average."}, "notes": ["In a magnet one shift for all transitions is crude, and those within an ion's own shell, which colour many such crystals, are missing. If p, d or f levels of Pb form a band edge, spin–orbit coupling mixes them, which can brighten a weak or forbidden transition, though not one that parity forbids, and can shrink the spread between polarisations.", "The onsets share the error of HSE06's gap. In our tests on 44 magnetic insulators of 3d metals, HSE06 missed the measured gap, mostly an edge of absorption, by 0.7 eV on average, and was usually too wide.", "The remaining notes are on the crystal's structure and ground state.", "In our tests on oxides, the gap in r²SCAN with a U missed measured ones by 0.5 eV on average, and was about as often too wide as too narrow.", "r²SCAN+U can choose the wrong magnetic order, or give one to a crystal that really has none."], "structure": {"cell": {"a": 5.845, "b": 5.973, "c": 10.114, "beta": 125.1}, "sites": [["Pb", "2a", 0, 0, 0], ["Co", "2d", 0.5, 0, 0.5], ["Ac", "4e", 0.2613, 0.0471, 0.7502], ["O", "4e", 0.1649, 0.0278, 0.2546], ["O", "4e", 0.2566, 0.7039, 0.048], ["O", "4e", 0.3444, 0.2096, 0.0478]], "relaxed_in": "r²SCAN+U (U = 2.3 eV on Co)", "starting_structure": "a calculated one from the Alexandria database"}, "values": {"refractive_index_at_long_wavelengths": 2.21, "electronic_permittivity": 4.87, "refractive_index_at_589_nm": 2.31, "refractive_index_at_589_nm_by_polarisation": {"at 19° from c": 2.31, "at 37° from b": 2.31, "at 35° from a": 2.32}, "birefringence_at_long_wavelengths": 0.017, "birefringence_at_589_nm": 0.015, "abbe_number": null, "onset_of_direct_absorption_at_1_per_μm_eV": 2.88, "onset_above_band_gap_eV": 0.72, "onset_of_direct_absorption_at_10_per_μm_eV": 3.5, "direct_absorption_at_589_nm_per_μm": 0, "efficiency_of_an_ideal_solar_cell_0.5_μm_thick_by_direct_absorption_percent": 6.8}, "ground_state": {"method": "r²SCAN+U", "program": "dft", "energy_above_hull_meV_per_atom": 38, "magnetic_order": "antiferromagnetic"}, "notes_on_the_results": {"notes": ["Every transition is moved up by 0.72 eV, which makes the least direct gap 2.16 eV, as in HSE06. That is also its band gap.", "The transition across r²SCAN+U's least direct gap is forbidden or nearly so: its Kane energy 2|p|²/m is under 0.01 eV. The first transition at that point whose mean Kane energy is 1 eV or more lies 1.33 eV higher.", "Direct absorption that is under 1 per μm, but can still matter in a thick piece, begins at the least direct gap of 2.16 eV.", "Some polarisation reaches 1 per μm at 2.77 eV, and at 3.04 eV all of them do, a spread of 0.26 eV. The first polarisation lies at 22° from c and the last at 29° from a, 88° apart.", "Up to 9 eV, the mean ε₂, smoothed by 0.1 eV, has peaks of 4.2 at 4.0 eV and 6.1 at 8.4 eV.", "The mean index rises by 0.1056 from 656 to 486 nm, for an Abbe number of 12.4, which doesn't count, since the crystal absorbs at or near those wavelengths.", "Sunlight (AM1.5G) offers 11.3 mA/cm² above the band gap of 2.16 eV, of which a film 500 nm thick on a mirror, with no reflection at its front, absorbs 4.0. With only the radiative loss of a perfect absorber with that gap, a film's efficiency would be 6.8%."]}, "run_times": {"this_property": ["HSE06 single point with band energies (40 atoms, 8 k-points, bands at 3 k-points, spin-polarised): 2.5 min on 32 vCPUs (Intel Xeon).", "r²SCAN+U single point with independent-particle optics, 2 runs (40 atoms, 75 k-points, spin-polarised): 6.0 min (1 k-point for the optics, 168 empty bands) and 1.9 h (238 empty bands, k·p interpolation between the k-points) on 16 vCPUs.", "Together these used 34 vCPU-hours."]}}